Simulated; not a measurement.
{"formula": "Cu2TiTe3", "space_group": "C2/m", "property": "point defect", "of": {"defect": "Cu vacancy", "site": ["Cu", "4i", 0.2852, 0, 0.575]}, "method": {"name": "r²SCAN supercell at one k-point, searched from several starting structures in PBEsol, corrected for its size, and set against HSE06's band edges", "program": "VASP 6.6.1, with our DFT code for the band edges and the permittivity, and pydefect 0.10.1 for the correction", "known_error": "This sort of defect wasn't checked systematically, but donors' levels deeper than 0.1 eV were 0.4 eV from measured ones on average, and anion vacancies' 0.6 eV; formation energies were 0.5 eV off for Schottky and Frenkel pairs, nearly all in halides, and a like calculation of neutral oxygen vacancies was 0.8 eV off; those tests had no host whose gap r²SCAN closes."}, "notes": ["The remaining notes are on the crystal's structure and ground state.", "r²SCAN puts Cu's and Ag's filled d levels too high, so such a compound's gap is typically 0.6 to 1.1 eV too narrow, and can close."], "caution": "Some of these results are doubtful; see the notes after them.", "structure": {"cell": {"a": 19.987, "b": 4.003, "c": 7.179, "beta": 97.69}, "sites": [["Cu", "4i", 0.0456, 0, 0.1521], ["Cu", "4i", 0.2852, 0, 0.575], ["Ti", "4i", 0.3537, 0, 0.9393], ["Te", "4i", 0.0859, 0, 0.8317], ["Te", "4i", 0.2481, 0, 0.2117], ["Te", "4i", 0.4158, 0, 0.6369]], "relaxed_in": "r²SCAN", "starting_structure": "a measured one from the Crystallography Open Database"}, "values": {"host_band_gap_eV": 0.4, "stable_charges": [0, -1], "transition_levels": [{"charges": "0/-1", "above_valence_band_eV": 0.01, "below_conduction_band_eV": 0.38, "kind": "shallow acceptor"}], "formation_energy_with_fermi_level_at_valence_band_top_eV": {"0": 0.17, "-1": 0.18}, "formation_energy_with_fermi_level_in_mid_gap_eV": -0.02, "growth_for_these_energies": {"favours_the_defect": "most", "chemical_potentials_from_elements_at_0_K_eV": {"Cu": -0.23}, "in_equilibrium_with": ["elemental Te", "solid TiTe₂ from the Materials Project"]}, "opposite_growth": {"chemical_potentials_from_elements_at_0_K_eV": {"Cu": 0.0}, "in_equilibrium_with": ["elemental Cu"], "adds_to_formation_energy_eV": 0.23}}, "ground_state": {"method": "r²SCAN", "program": "our DFT code", "energy_above_hull_meV_per_atom": 0, "magnetic_order": "none"}, "notes_on_the_results": {"notes": ["Charges from +1 to −1 were calculated, in a supercell of 48 atoms whose images lie 10.8 Å apart. There, at one mean-value k-point, away from Γ, VASP relaxed eight defect structures with PBEsol, and then, with r²SCAN, the best at each charge that the defect held. A relaxation stops, often at its first step in the second functional, once it is predicted to gain under 4 meV more in the first or 8 meV in the second, and that gain is counted. One that runs out of steps may have up to 50 meV left. The size correction (after Kumagai and Oba) uses a static permittivity of 14 to 35 by axis, from our DFT code's perturbation theory with r²SCAN. That functional gives this crystal next to no gap, so the permittivity is a rough one, from a coarse k-mesh that avoids the points of high symmetry. Of two sites it is on the one that is lowest at a charge of −1, by 0.41 eV in PBEsol. Its other charges were started only there, and on another site its levels may differ.", "Aligned by the mean electrostatic potential, HSE06's valence-band top lies 0.25 eV below r²SCAN's, and its conduction-band bottom 0.11 eV above r²SCAN's, whose gap is 0.04 eV with the supercell's settings. Since its bands meet or nearly do, r²SCAN's edges needn't be the same states as HSE06's, so whatever rests on them is rough. Spin–orbit coupling is left out, and may narrow that gap by up to a few tenths of an eV. Unless it is said below, a deep level stays put while those edges move, so its depth changes by that edge's shift.", "The level (0/−1) is shallow: no deeper state of its hole was found by a search that began in PBEsol, and a hydrogen-like model with a calculated band mass of 0.43 free-electron masses binds it by roughly 0.013 eV.", "At a charge of −1, its 4 nearest Te (at first 2.59 to 2.66 Å away) move about 0.05 Å inwards, its 2 nearest Cu (at first 2.60 Å away) move by under 0.05 Å on average, and its nearest Ti (at first 2.79 Å away) moves by under 0.05 Å on average.", "With the Fermi level less than 0.22 eV below the conduction-band bottom its energy is below zero, so it would form until it had pushed the Fermi level back.", "With so narrow a gap in r²SCAN the bands are far from parabolic, so the band mass is rough, and so is a shallow level's depth.", "The remaining notes are on the crystal's structure and ground state.", "Spin–orbit coupling takes the ground state's density of states at the Fermi level from 0.03 to 0.06 per eV per atom."]}, "run_times": {"this_property": ["Our DFT code, r²SCAN single point (12 atoms, 36 k-points): 7 s on 4 vCPUs (Intel Xeon 6975P-C).", "Our DFT code, HSE06 single point with band energies, 4 runs (12 atoms, 64 k-points): from 3.5 min (bands at 11 k-points) to 7.4 min (bands at 9 k-points) on 16 vCPUs, summing to 22 min.", "Our DFT code, HSE06 single point (12 atoms, 64 k-points): 2.6 min on 16 vCPUs (AMD EPYC).", "Our DFT code, r²SCAN single point with band energies (12 atoms, 80 k-points, bands at 4 k-points): 19 s on 4 vCPUs (AMD EPYC).", "Our DFT code, r²SCAN DFPT permittivity and Born charges with their ground state (12 atoms, 36 k-points): 3.2 min on 16 vCPUs (AMD EPYC).", "Our DFT code, r²SCAN DFPT Γ-point phonons with their ground state (12 atoms, 36 k-points): 15 min on 16 vCPUs (AMD EPYC).", "pydefect, finite-size charge corrections, 7 runs: 2 s each on 4 vCPUs, summing to 14 s.", "Its runs, timed or not, include those on the perfect crystal, and any on an element, but not those behind its hull of competing phases."]}}